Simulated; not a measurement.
{"material": "amorphous LuScO₃ on 4H-SiC", "family": "amorphous insulators on GaN and silicon carbide", "design": {"channel": "4H-SiC", "host": "Lu", "guest": "Sc", "share": 0.5, "nitrogen": 0}, "what": "one periodic stack of amorphous LuScO₃ and 4H-SiC(0001), with two interfaces", "formula": "Lu19Sc19C120H24O69Si120", "method": "Quenched from the melt with the learned potential PET-MAD, and partly relaxed in r²SCAN with the channel's inner planes held. The barriers use this stack's line-up, HSE06 edges for the channel, and dielectric-dependent PBE0 edges for the vibrating glass. The channel is two mirrored halves, whose backs are capped with hydrogen and face each other across a gap.", "check_against_measurements": {"summary": "Barriers for holes were compared with 18 photoemission values from three groups, mostly of simple oxides on GaN. A change of insulator within one group's values was 0.63 eV off, against 1.03 eV for predicting no change, but among the metal oxides alone it was hardly better than predicting no change. Barriers for electrons failed the same check (1.6 eV off, no better than no change), and oxynitrides, the interface's own dipole and the other properties are unchecked.", "properties": {"barrier for holes": {"bar": "missed, with an error in a change of 0.63 eV, where 0.5 was allowed and predicting no change gives 1.03", "least_change_taken_as_resolved": "0.65 eV"}}, "failed": {"barrier for electrons": "an error in a change of 1.63 eV, against a bar of 0.50 and 1.60 for predicting no change"}}, "known_limit": "Against 12 measured cases on GaN and SiC, ten of this method's conduction edges were within about 0.8 eV, as often high as low. MgO's was about 3 eV too low, and that of an oxide of Al and Ti 1.5 eV too high. So a change in the barrier for electrons between insulators was no better than predicting none.", "caveats": ["By our own rule, a cell is partly crystallised if its cations' strongest Bragg peak is over half a perfect crystal's. Glassy ones have 0.15 to 0.4 of it, and some lie between.", "The hybrid's gaps of these glasses can miss those of real films by about 2 eV either way. Silica's is 9.9 eV against a measured 8.9 (Afanas'ev and Stesmans, 2000), and MgO's barriers on GaN are 2.3 eV for holes and 0.1 for electrons, against a measured 1.2 and 2.8 (Supardan and colleagues, 2019)."], "quench_ps": 13.8, "partly_crystallised": false, "strongest_bragg_peak_of_the_cations": 0.392, "barriers_ev": {"electrons": 0.377, "holes": 2.293}, "r2scan_gap_at_one_k_point_ev": 2.672, "largest_force_left_ev_angstrom": 0.068, "structure_from_learned_potential": {"lattice_angstrom": [[9.228, 5.328, 0.0], [-9.228, 5.328, 0.0], [0.0, 0.0, 44.104]], "sites_fractional": [["Si", 0.9979, 0.5023, 0.6197], ["Si", 0.1649, 0.8353, 0.6226], ["Si", 0.998, 0.0027, 0.6249], ["Si", 0.1677, 0.3368, 0.6203], ["Si", 0.3304, 0.6656, 0.6209], ["Si", 0.3339, 0.1711, 0.6214], ["Si", 0.5045, 0.5068, 0.6194], ["Si", 0.6644, 0.835, 0.6221], ["Si", 0.4979, 0.0012, 0.6208], ["Si", 0.6647, 0.3343, 0.6229], ["Si", 0.8339, 0.6697, 0.6212], ["Si", 0.8315, 0.1691, 0.622], ["C", 0.1655, 0.6693, 0.607], ["C", 0.3315, 0.0021, 0.6076], ["C", 0.1643, 0.1672, 0.608], ["C", 0.3338, 0.5015, 0.6063], ["C", 0.4986, 0.8341, 0.6072], ["C", 0.5007, 0.3362, 0.607], ["C", 0.6699, 0.6732, 0.6065], ["C", 0.8323, 0.002, 0.6087], ["C", 0.6659, 0.1684, 0.6075], ["C", 0.8304, 0.5009, 0.6071], ["C", 0.0, 0.8378, 0.6081], ["C", 0.9988, 0.3343, 0.6071], ["Si", 0.1665, 0.6676, 0.5643], ["Si", 0.3327, 0.0002, 0.5645], ["Si", 0.1658, 0.1661, 0.5647], ["Si", 0.3332, 0.5001, 0.5639], ["Si", 0.5, 0.8335, 0.5644], ["Si", 0.5002, 0.3335, 0.5643], ["Si", 0.6676, 0.6683, 0.564], ["Si", 0.8333, 0.0001, 0.5651], ["Si", 0.6666, 0.167, 0.5645], ["Si", 0.8323, 0.5, 0.5643], ["Si", 0.0001, 0.8346, 0.5649], ["Si", 0.9995, 0.3331, 0.5641], ["C", 0.1667, 0.5, 0.5501], ["C", 0.3333, 0.8333, 0.5501], ["C", 0.1667, 1.0, 0.5501], ["C", 0.3333, 0.3333, 0.5501], ["C", 0.5, 0.6667, 0.5501], ["C", 0.5, 0.1667, 0.5501], ["C", 0.6667, 0.5, 0.5501], ["C", 0.8333, 0.8333, 0.5501], ["C", 0.6667, 1.0, 0.5501], ["C", 0.8333, 0.3333, 0.5501], ["C", 0.0, 0.6667, 0.5501], ["C", 0.0, 0.1667, 0.5501], ["Si", 0.1667, 0.5, 0.5072], ["Si", 0.3333, 0.8333, 0.5072], ["Si", 0.1667, 1.0, 0.5072], ["Si", 0.3333, 0.3333, 0.5072], ["Si", 0.5, 0.6667, 0.5072], ["Si", 0.5, 0.1667, 0.5072], ["Si", 0.6667, 0.5, 0.5072], ["Si", 0.8333, 0.8333, 0.5072], ["Si", 0.6667, 1.0, 0.5072], ["Si", 0.8333, 0.3333, 0.5072], ["Si", 0.0, 0.6667, 0.5072], ["Si", 0.0, 0.1667, 0.5072], ["C", 0.1667, 0.6667, 0.4929], ["C", 0.3333, 0.0, 0.4929], ["C", 0.1667, 0.1667, 0.4929], ["C", 0.3333, 0.5, 0.4929], ["C", 0.5, 0.8333, 0.4929], ["C", 0.5, 0.3333, 0.4929], ["C", 0.6667, 0.6667, 0.4929], ["C", 0.8333, 0.0, 0.4929], ["C", 0.6667, 0.1667, 0.4929], ["C", 0.8333, 0.5, 0.4929], ["C", 0.0, 0.8333, 0.4929], ["C", 0.0, 0.3333, 0.4929], ["Si", 0.1667, 0.6667, 0.4501], ["Si", 0.3333, 0.0, 0.4501], ["Si", 0.1667, 0.1667, 0.4501], ["Si", 0.3333, 0.5, 0.4501], ["Si", 0.5, 0.8333, 0.4501], ["Si", 0.5, 0.3333, 0.4501], ["Si", 0.6667, 0.6667, 0.4501], ["Si", 0.8333, 0.0, 0.4501], ["Si", 0.6667, 0.1667, 0.4501], ["Si", 0.8333, 0.5, 0.4501], ["Si", 0.0, 0.8333, 0.4501], ["Si", 0.0, 0.3333, 0.4501], ["C", 1.0, 0.5, 0.4359], ["C", 0.1667, 0.8333, 0.4359], ["C", 0.0, 0.0, 0.4359], ["C", 0.1667, 0.3333, 0.4359], ["C", 0.3333, 0.6667, 0.4359], ["C", 0.3333, 0.1667, 0.4359], ["C", 0.5, 0.5, 0.4359], ["C", 0.6667, 0.8333, 0.4359], ["C", 0.5, 1.0, 0.4359], ["C", 0.6667, 0.3333, 0.4359], ["C", 0.8333, 0.6667, 0.4359], ["C", 0.8333, 0.1667, 0.4359], ["Si", 1.0, 0.5, 0.393], ["Si", 0.1667, 0.8333, 0.393], ["Si", 0.0, 0.0, 0.393], ["Si", 0.1667, 0.3333, 0.393], ["Si", 0.3333, 0.6667, 0.393], ["Si", 0.3333, 0.1667, 0.393], ["Si", 0.5, 0.5, 0.393], ["Si", 0.6667, 0.8333, 0.393], ["Si", 0.5, 1.0, 0.393], ["Si", 0.6667, 0.3333, 0.393], ["Si", 0.8333, 0.6667, 0.393], ["Si", 0.8333, 0.1667, 0.393], ["C", 0.1667, 0.6667, 0.3787], ["C", 0.3333, 0.0, 0.3787], ["C", 0.1667, 0.1667, 0.3787], ["C", 0.3333, 0.5, 0.3787], ["C", 0.5, 0.8333, 0.3787], ["C", 0.5, 0.3333, 0.3787], ["C", 0.6667, 0.6667, 0.3787], ["C", 0.8333, 0.0, 0.3787], ["C", 0.6667, 0.1667, 0.3787], ["C", 0.8333, 0.5, 0.3787], ["C", 0.0, 0.8333, 0.3787], ["C", 0.0, 0.3333, 0.3787], ["H", 0.1667, 0.6667, 0.3544], ["H", 0.3333, 0.0, 0.3544], ["H", 0.1667, 0.1667, 0.3544], ["H", 0.3333, 0.5, 0.3544], ["H", 0.5, 0.8333, 0.3544], ["H", 0.5, 0.3333, 0.3544], ["H", 0.6667, 0.6667, 0.3544], ["H", 0.8333, 0.0, 0.3544], ["H", 0.6667, 0.1667, 0.3544], ["H", 0.8333, 0.5, 0.3544], ["H", 0.0, 0.8333, 0.3544], ["H", 0.0, 0.3333, 0.3544], ["Si", 0.0006, 0.5045, 0.001], ["Si", 0.1668, 0.837, 0.0001], ["Si", 0.0009, 0.0034, 0.9983], ["Si", 0.1674, 0.3388, 0.9975], ["Si", 0.3355, 0.669, 0.0006], ["Si", 0.334, 0.169, 0.9984], ["Si", 0.4971, 0.4991, 0.001], ["Si", 0.6675, 0.8306, 0.0005], ["Si", 0.5024, 0.0024, 0.9998], ["Si", 0.6677, 0.3381, 0.9997], ["Si", 0.8354, 0.6696, 0.0004], ["Si", 0.8351, 0.1699, 0.9999], ["C", 0.1687, 0.6709, 0.0142], ["C", 0.3349, 0.0027, 0.0135], ["C", 0.168, 0.1711, 0.0126], ["C", 0.3322, 0.5014, 0.0145], ["C", 0.5017, 0.8359, 0.0143], ["C", 0.4994, 0.3332, 0.0141], ["C", 0.6666, 0.6647, 0.0146], ["C", 0.8342, 0.002, 0.0137], ["C", 0.6677, 0.17, 0.0137], ["C", 0.8334, 0.5023, 0.0148], ["C", 0.0009, 0.837, 0.0141], ["C", 0.0013, 0.3363, 0.0136], ["Si", 0.1671, 0.6676, 0.0572], ["Si", 0.3335, 0.0006, 0.0568], ["Si", 0.167, 0.1678, 0.0561], ["Si", 0.3327, 0.4998, 0.0571], ["Si", 0.5003, 0.8339, 0.0571], ["Si", 0.4996, 0.3329, 0.057], ["Si", 0.6667, 0.6662, 0.0573], ["Si", 0.8338, 0.0005, 0.0567], ["Si", 0.6668, 0.1672, 0.0569], ["Si", 0.833, 0.5002, 0.0573], ["Si", 0.0002, 0.8342, 0.057], ["Si", 0.0005, 0.3336, 0.0568], ["C", 0.1667, 0.5, 0.0712], ["C", 0.3333, 0.8333, 0.0712], ["C", 0.1667, 1.0, 0.0712], ["C", 0.3333, 0.3333, 0.0712], ["C", 0.5, 0.6667, 0.0712], ["C", 0.5, 0.1667, 0.0712], ["C", 0.6667, 0.5, 0.0712], ["C", 0.8333, 0.8333, 0.0712], ["C", 0.6667, 1.0, 0.0712], ["C", 0.8333, 0.3333, 0.0712], ["C", 0.0, 0.6667, 0.0712], ["C", 0.0, 0.1667, 0.0712], ["Si", 0.1667, 0.5, 0.1142], ["Si", 0.3333, 0.8333, 0.1142], ["Si", 0.1667, 1.0, 0.1142], ["Si", 0.3333, 0.3333, 0.1142], ["Si", 0.5, 0.6667, 0.1142], ["Si", 0.5, 0.1667, 0.1142], ["Si", 0.6667, 0.5, 0.1142], ["Si", 0.8333, 0.8333, 0.1142], ["Si", 0.6667, 1.0, 0.1142], ["Si", 0.8333, 0.3333, 0.1142], ["Si", 0.0, 0.6667, 0.1142], ["Si", 0.0, 0.1667, 0.1142], ["C", 0.1667, 0.6667, 0.1285], ["C", 0.3333, 0.0, 0.1285], ["C", 0.1667, 0.1667, 0.1285], ["C", 0.3333, 0.5, 0.1285], ["C", 0.5, 0.8333, 0.1285], ["C", 0.5, 0.3333, 0.1285], ["C", 0.6667, 0.6667, 0.1285], ["C", 0.8333, 0.0, 0.1285], ["C", 0.6667, 0.1667, 0.1285], ["C", 0.8333, 0.5, 0.1285], ["C", 0.0, 0.8333, 0.1285], ["C", 0.0, 0.3333, 0.1285], ["Si", 0.1667, 0.6667, 0.1713], ["Si", 0.3333, 0.0, 0.1713], ["Si", 0.1667, 0.1667, 0.1713], ["Si", 0.3333, 0.5, 0.1713], ["Si", 0.5, 0.8333, 0.1713], ["Si", 0.5, 0.3333, 0.1713], ["Si", 0.6667, 0.6667, 0.1713], ["Si", 0.8333, 0.0, 0.1713], ["Si", 0.6667, 0.1667, 0.1713], ["Si", 0.8333, 0.5, 0.1713], ["Si", 0.0, 0.8333, 0.1713], ["Si", 0.0, 0.3333, 0.1713], ["C", 1.0, 0.5, 0.1854], ["C", 0.1667, 0.8333, 0.1854], ["C", 0.0, 0.0, 0.1854], ["C", 0.1667, 0.3333, 0.1854], ["C", 0.3333, 0.6667, 0.1854], ["C", 0.3333, 0.1667, 0.1854], ["C", 0.5, 0.5, 0.1854], ["C", 0.6667, 0.8333, 0.1854], ["C", 0.5, 1.0, 0.1854], ["C", 0.6667, 0.3333, 0.1854], ["C", 0.8333, 0.6667, 0.1854], ["C", 0.8333, 0.1667, 0.1854], ["Si", 1.0, 0.5, 0.2284], ["Si", 0.1667, 0.8333, 0.2284], ["Si", 0.0, 0.0, 0.2284], ["Si", 0.1667, 0.3333, 0.2284], ["Si", 0.3333, 0.6667, 0.2284], ["Si", 0.3333, 0.1667, 0.2284], ["Si", 0.5, 0.5, 0.2284], ["Si", 0.6667, 0.8333, 0.2284], ["Si", 0.5, 1.0, 0.2284], ["Si", 0.6667, 0.3333, 0.2284], ["Si", 0.8333, 0.6667, 0.2284], ["Si", 0.8333, 0.1667, 0.2284], ["C", 0.1667, 0.6667, 0.2427], ["C", 0.3333, 0.0, 0.2427], ["C", 0.1667, 0.1667, 0.2427], ["C", 0.3333, 0.5, 0.2427], ["C", 0.5, 0.8333, 0.2427], ["C", 0.5, 0.3333, 0.2427], ["C", 0.6667, 0.6667, 0.2427], ["C", 0.8333, 0.0, 0.2427], ["C", 0.6667, 0.1667, 0.2427], ["C", 0.8333, 0.5, 0.2427], ["C", 0.0, 0.8333, 0.2427], ["C", 0.0, 0.3333, 0.2427], ["H", 0.1667, 0.6667, 0.2669], ["H", 0.3333, 0.0, 0.2669], ["H", 0.1667, 0.1667, 0.2669], ["H", 0.3333, 0.5, 0.2669], ["H", 0.5, 0.8333, 0.2669], ["H", 0.5, 0.3333, 0.2669], ["H", 0.6667, 0.6667, 0.2669], ["H", 0.8333, 0.0, 0.2669], ["H", 0.6667, 0.1667, 0.2669], ["H", 0.8333, 0.5, 0.2669], ["H", 0.0, 0.8333, 0.2669], ["H", 0.0, 0.3333, 0.2669], ["Lu", 0.4195, 0.9006, 0.821], ["Sc", 0.5974, 0.1665, 0.6911], ["O", 0.3416, 0.6701, 0.9633], ["O", 0.1566, 0.8333, 0.6598], ["O", 0.333, 0.0076, 0.9091], ["Lu", 0.4489, 0.9485, 0.7444], ["O", 0.9616, 0.533, 0.8447], ["O", 0.1649, 0.8406, 0.9622], ["O", 0.044, 0.8366, 0.9046], ["Lu", 0.9895, 0.6499, 0.6897], ["O", 0.6652, 0.3456, 0.9623], ["O", 0.0652, 0.8948, 0.8361], ["O", 0.0857, 0.8234, 0.7216], ["Sc", 0.1432, 0.5586, 0.8711], ["Sc", 0.8912, 0.328, 0.7467], ["O", 0.8342, 0.6671, 0.6584], ["O", 0.9524, 0.1068, 0.8444], ["O", 0.748, 0.7119, 0.8617], ["O", 0.2408, 0.7717, 0.8523], ["O", 0.5261, 0.4515, 0.7865], ["O", 0.1502, 0.6281, 0.9131], ["O", 0.3536, 0.7488, 0.7219], ["O", 0.6574, 0.3227, 0.6596], ["Lu", 0.6331, 0.4429, 0.7453], ["O", 0.1532, 0.4348, 0.8338], ["O", 0.1728, 0.3582, 0.9603], ["O", 0.9977, 0.5152, 0.9643], ["O", 0.9943, 0.4987, 0.6568], ["Sc", 0.7449, 0.0405, 0.8051], ["Lu", 0.5864, 0.7771, 0.8743], ["Sc", 0.1886, 0.6126, 0.7498], ["Sc", 0.7929, 0.1265, 0.8705], ["O", 0.5077, 0.0033, 0.9618], ["Lu", 0.5192, 0.1837, 0.9298], ["O", 0.7877, 0.8818, 0.8002], ["Sc", 0.4335, 0.2618, 0.8169], ["O", 0.41, 0.0784, 0.7141], ["O", 0.6579, 0.8328, 0.6604], ["Lu", 0.9054, 0.8034, 0.7462], ["O", 0.5396, 0.6041, 0.9081], ["Lu", 0.7507, 0.3938, 0.8689], ["O", 0.869, 0.6781, 0.787], ["Lu", 0.3218, 0.4546, 0.8035], ["O", 0.2182, 0.2038, 0.7146], ["O", 0.2366, 0.2262, 0.7912], ["Lu", 0.0538, 0.7008, 0.8106], ["O", 0.1724, 0.3488, 0.6581], ["Lu", 0.687, 0.9783, 0.9362], ["O", 0.6198, 0.9524, 0.8442], ["Lu", 0.6903, 0.6488, 0.8156], ["Sc", 0.138, 0.2713, 0.8694], ["O", 0.3848, 0.0684, 0.8355], ["O", 0.0312, 0.4936, 0.7167], ["O", 0.6079, 0.4227, 0.8405], ["O", 0.5188, 0.492, 0.7149], ["Lu", 0.9149, 0.3515, 0.9305], ["Sc", 0.9613, 0.37, 0.8154], ["Sc", 0.342, 0.5156, 0.9355], ["Sc", 0.1591, 0.0254, 0.9328], ["O", 0.33, 0.6621, 0.6576], ["O", 0.0257, 0.0173, 0.7592], ["Lu", 0.354, 0.3628, 0.6842], ["Sc", 0.0138, 0.3518, 0.6817], ["O", 0.8417, 0.6693, 0.963], ["O", 0.3347, 0.1807, 0.6585], ["O", 0.8372, 0.1769, 0.6599], ["O", 0.5529, 0.3571, 0.9002], ["O", 0.3368, 0.1618, 0.9608], ["O", 0.7877, 0.9614, 0.896], ["Sc", 0.4776, 0.4613, 0.872], ["O", 0.9814, 0.3227, 0.8859], ["O", 0.4859, 0.4901, 0.9638], ["O", 0.917, 0.2122, 0.7826], ["O", 0.2232, 0.4537, 0.7608], ["O", 0.321, 0.3088, 0.8454], ["O", 0.6668, 0.8182, 0.9642], ["Sc", 0.2335, 0.9549, 0.8685], ["O", 0.5025, 0.8543, 0.9077], ["Sc", 0.8191, 0.0107, 0.6922], ["O", 0.8333, 0.1738, 0.9624], ["Lu", 0.2003, 0.0118, 0.6933], ["O", 0.8028, 0.6009, 0.7187], ["O", 0.4818, 0.6175, 0.8364], ["Sc", 0.9993, 0.6734, 0.934], ["O", 0.2638, 0.7841, 0.7827], ["O", 0.6988, 0.2899, 0.7327], ["O", 0.7704, 0.2406, 0.8361], ["O", 0.2756, 0.4588, 0.8911], ["Lu", 0.3283, 0.8222, 0.9322], ["Lu", 0.0304, 0.0334, 0.8063], ["O", 0.9482, 0.2085, 0.7177], ["Sc", 0.1247, 0.225, 0.7498], ["O", 0.4947, 0.9969, 0.658], ["Lu", 0.662, 0.5334, 0.9338], ["O", 0.6241, 0.0003, 0.7095], ["O", 0.8433, 0.5042, 0.9114], ["O", 0.7065, 0.1923, 0.9052], ["O", 0.9933, 0.0073, 0.6623], ["O", 0.5684, 0.0106, 0.7847], ["O", 0.0086, 0.006, 0.9615], ["Lu", 0.932, 0.9053, 0.875], ["O", 0.5192, 0.5234, 0.656], ["Sc", 0.6801, 0.6512, 0.6887], ["Sc", 0.4698, 0.8215, 0.6827], ["O", 0.9942, 0.5018, 0.7795], ["O", 0.7711, 0.8339, 0.7145], ["O", 0.1418, 0.1046, 0.8911]]}, "structure_after_r2scan": {"lattice_angstrom": [[9.228, 5.328, 0.0], [-9.228, 5.328, 0.0], [0.0, 0.0, 44.104]], "sites_fractional": [["Si", 0.9986, 0.4995, 0.6197], ["Si", 0.165, 0.8327, 0.6222], ["Si", 0.9983, 0.0002, 0.6246], ["Si", 0.1693, 0.335, 0.6206], ["Si", 0.3303, 0.6638, 0.6208], ["Si", 0.3342, 0.168, 0.6211], ["Si", 0.5044, 0.5049, 0.6196], ["Si", 0.665, 0.8327, 0.6219], ["Si", 0.4984, 0.9992, 0.6208], ["Si", 0.6651, 0.3323, 0.6229], ["Si", 0.8348, 0.667, 0.6211], ["Si", 0.8315, 0.1668, 0.622], ["C", 0.1655, 0.6671, 0.6069], ["C", 0.3321, 0.9998, 0.6076], ["C", 0.1651, 0.1655, 0.6081], ["C", 0.3343, 0.5001, 0.6064], ["C", 0.499, 0.8323, 0.6072], ["C", 0.5008, 0.3346, 0.6072], ["C", 0.6702, 0.6706, 0.6067], ["C", 0.8326, 0.0002, 0.6087], ["C", 0.6661, 0.1667, 0.6076], ["C", 0.8312, 0.4987, 0.6072], ["C", 0.0003, 0.8357, 0.608], ["C", 0.9999, 0.3321, 0.6073], ["Si", 0.1665, 0.6671, 0.5643], ["Si", 0.3327, 0.9997, 0.5645], ["Si", 0.1659, 0.1658, 0.5648], ["Si", 0.3333, 0.4998, 0.564], ["Si", 0.5, 0.8331, 0.5644], ["Si", 0.5003, 0.3333, 0.5644], ["Si", 0.6677, 0.6678, 0.5641], ["Si", 0.8333, 0.9998, 0.565], ["Si", 0.6667, 0.1667, 0.5646], ["Si", 0.8324, 0.4995, 0.5644], ["Si", 0.0001, 0.8342, 0.5649], ["Si", 0.9998, 0.3326, 0.5642], ["C", 0.1667, 0.5, 0.5501], ["C", 0.3333, 0.8333, 0.5501], ["C", 0.1667, 1.0, 0.5501], ["C", 0.3333, 0.3333, 0.5501], ["C", 0.5, 0.6667, 0.5501], ["C", 0.5, 0.1667, 0.5501], ["C", 0.6667, 0.5, 0.5501], ["C", 0.8333, 0.8333, 0.5501], ["C", 0.6667, 1.0, 0.5501], ["C", 0.8333, 0.3333, 0.5501], ["C", 0.0, 0.6667, 0.5501], ["C", 0.0, 0.1667, 0.5501], ["Si", 0.1667, 0.5, 0.5072], ["Si", 0.3333, 0.8333, 0.5072], ["Si", 0.1667, 1.0, 0.5072], ["Si", 0.3333, 0.3333, 0.5072], ["Si", 0.5, 0.6667, 0.5072], ["Si", 0.5, 0.1667, 0.5072], ["Si", 0.6667, 0.5, 0.5072], ["Si", 0.8333, 0.8333, 0.5072], ["Si", 0.6667, 1.0, 0.5072], ["Si", 0.8333, 0.3333, 0.5072], ["Si", 0.0, 0.6667, 0.5072], ["Si", 0.0, 0.1667, 0.5072], ["C", 0.1667, 0.6667, 0.4929], ["C", 0.3333, 0.0, 0.4929], ["C", 0.1667, 0.1667, 0.4929], ["C", 0.3333, 0.5, 0.4929], ["C", 0.5, 0.8333, 0.4929], ["C", 0.5, 0.3333, 0.4929], ["C", 0.6667, 0.6667, 0.4929], ["C", 0.8333, 0.0, 0.4929], ["C", 0.6667, 0.1667, 0.4929], ["C", 0.8333, 0.5, 0.4929], ["C", 0.0, 0.8333, 0.4929], ["C", 0.0, 0.3333, 0.4929], ["Si", 0.1667, 0.6667, 0.4501], ["Si", 0.3333, 0.0, 0.4501], ["Si", 0.1667, 0.1667, 0.4501], ["Si", 0.3333, 0.5, 0.4501], ["Si", 0.5, 0.8333, 0.4501], ["Si", 0.5, 0.3333, 0.4501], ["Si", 0.6667, 0.6667, 0.4501], ["Si", 0.8333, 0.0, 0.4501], ["Si", 0.6667, 0.1667, 0.4501], ["Si", 0.8333, 0.5, 0.4501], ["Si", 0.0, 0.8333, 0.4501], ["Si", 0.0, 0.3333, 0.4501], ["C", 1.0, 0.5, 0.4359], ["C", 0.1667, 0.8333, 0.4359], ["C", 0.0, 0.0, 0.4359], ["C", 0.1667, 0.3333, 0.4359], ["C", 0.3333, 0.6667, 0.4359], ["C", 0.3333, 0.1667, 0.4359], ["C", 0.5, 0.5, 0.4359], ["C", 0.6667, 0.8333, 0.4359], ["C", 0.5, 1.0, 0.4359], ["C", 0.6667, 0.3333, 0.4359], ["C", 0.8333, 0.6667, 0.4359], ["C", 0.8333, 0.1667, 0.4359], ["Si", 1.0, 0.5, 0.393], ["Si", 0.1667, 0.8333, 0.393], ["Si", 0.0, 0.0, 0.393], ["Si", 0.1667, 0.3333, 0.393], ["Si", 0.3333, 0.6667, 0.393], ["Si", 0.3333, 0.1667, 0.393], ["Si", 0.5, 0.5, 0.393], ["Si", 0.6667, 0.8333, 0.393], ["Si", 0.5, 1.0, 0.393], ["Si", 0.6667, 0.3333, 0.393], ["Si", 0.8333, 0.6667, 0.393], ["Si", 0.8333, 0.1667, 0.393], ["C", 0.1667, 0.6667, 0.3787], ["C", 0.3333, 0.0, 0.3787], ["C", 0.1667, 0.1667, 0.3787], ["C", 0.3333, 0.5, 0.3787], ["C", 0.5, 0.8333, 0.3787], ["C", 0.5, 0.3333, 0.3787], ["C", 0.6667, 0.6667, 0.3787], ["C", 0.8333, 0.0, 0.3787], ["C", 0.6667, 0.1667, 0.3787], ["C", 0.8333, 0.5, 0.3787], ["C", 0.0, 0.8333, 0.3787], ["C", 0.0, 0.3333, 0.3787], ["H", 0.1667, 0.6667, 0.3544], ["H", 0.3333, 0.0, 0.3544], ["H", 0.1667, 0.1667, 0.3544], ["H", 0.3333, 0.5, 0.3544], ["H", 0.5, 0.8333, 0.3544], ["H", 0.5, 0.3333, 0.3544], ["H", 0.6667, 0.6667, 0.3544], ["H", 0.8333, 0.0, 0.3544], ["H", 0.6667, 0.1667, 0.3544], ["H", 0.8333, 0.5, 0.3544], ["H", 0.0, 0.8333, 0.3544], ["H", 0.0, 0.3333, 0.3544], ["Si", 0.9991, 0.5011, 0.0012], ["Si", 0.1657, 0.8336, 0.0001], ["Si", 0.0002, 0.0006, 0.9983], ["Si", 0.1659, 0.3359, 0.9976], ["Si", 0.3349, 0.6661, 0.001], ["Si", 0.3333, 0.166, 0.9984], ["Si", 0.496, 0.4964, 0.0012], ["Si", 0.6668, 0.8279, 0.0007], ["Si", 0.5016, 0.9988, 1.0], ["Si", 0.666, 0.3347, 0.0001], ["Si", 0.8345, 0.6668, 0.0004], ["Si", 0.8339, 0.1666, 0.0001], ["C", 0.1677, 0.668, 0.0142], ["C", 0.3341, 0.9997, 0.0133], ["C", 0.1674, 0.1687, 0.0124], ["C", 0.3314, 0.4988, 0.0145], ["C", 0.5012, 0.8333, 0.0144], ["C", 0.4981, 0.3308, 0.0141], ["C", 0.666, 0.6623, 0.0146], ["C", 0.8338, 0.9994, 0.0137], ["C", 0.6667, 0.1671, 0.0137], ["C", 0.8324, 0.4998, 0.0148], ["C", 0.0002, 0.8344, 0.0139], ["C", 0.0001, 0.3335, 0.0137], ["Si", 0.1669, 0.6671, 0.0571], ["Si", 0.3334, 0.9999, 0.0567], ["Si", 0.1669, 0.1674, 0.0561], ["Si", 0.3324, 0.4992, 0.0571], ["Si", 0.5002, 0.8335, 0.0571], ["Si", 0.4992, 0.3324, 0.057], ["Si", 0.6666, 0.6656, 0.0572], ["Si", 0.8338, 0.0, 0.0567], ["Si", 0.6666, 0.1666, 0.0569], ["Si", 0.8327, 0.4998, 0.0573], ["Si", 0.9999, 0.8336, 0.0568], ["Si", 0.0003, 0.333, 0.0568], ["C", 0.1667, 0.5, 0.0712], ["C", 0.3333, 0.8333, 0.0712], ["C", 0.1667, 1.0, 0.0712], ["C", 0.3333, 0.3333, 0.0712], ["C", 0.5, 0.6667, 0.0712], ["C", 0.5, 0.1667, 0.0712], ["C", 0.6667, 0.5, 0.0712], ["C", 0.8333, 0.8333, 0.0712], ["C", 0.6667, 1.0, 0.0712], ["C", 0.8333, 0.3333, 0.0712], ["C", 0.0, 0.6667, 0.0712], ["C", 0.0, 0.1667, 0.0712], ["Si", 0.1667, 0.5, 0.1142], ["Si", 0.3333, 0.8333, 0.1142], ["Si", 0.1667, 1.0, 0.1142], ["Si", 0.3333, 0.3333, 0.1142], ["Si", 0.5, 0.6667, 0.1142], ["Si", 0.5, 0.1667, 0.1142], ["Si", 0.6667, 0.5, 0.1142], ["Si", 0.8333, 0.8333, 0.1142], ["Si", 0.6667, 1.0, 0.1142], ["Si", 0.8333, 0.3333, 0.1142], ["Si", 0.0, 0.6667, 0.1142], ["Si", 0.0, 0.1667, 0.1142], ["C", 0.1667, 0.6667, 0.1285], ["C", 0.3333, 0.0, 0.1285], ["C", 0.1667, 0.1667, 0.1285], ["C", 0.3333, 0.5, 0.1285], ["C", 0.5, 0.8333, 0.1285], ["C", 0.5, 0.3333, 0.1285], ["C", 0.6667, 0.6667, 0.1285], ["C", 0.8333, 0.0, 0.1285], ["C", 0.6667, 0.1667, 0.1285], ["C", 0.8333, 0.5, 0.1285], ["C", 0.0, 0.8333, 0.1285], ["C", 0.0, 0.3333, 0.1285], ["Si", 0.1667, 0.6667, 0.1713], ["Si", 0.3333, 0.0, 0.1713], ["Si", 0.1667, 0.1667, 0.1713], ["Si", 0.3333, 0.5, 0.1713], ["Si", 0.5, 0.8333, 0.1713], ["Si", 0.5, 0.3333, 0.1713], ["Si", 0.6667, 0.6667, 0.1713], ["Si", 0.8333, 0.0, 0.1713], ["Si", 0.6667, 0.1667, 0.1713], ["Si", 0.8333, 0.5, 0.1713], ["Si", 0.0, 0.8333, 0.1713], ["Si", 0.0, 0.3333, 0.1713], ["C", 1.0, 0.5, 0.1854], ["C", 0.1667, 0.8333, 0.1854], ["C", 0.0, 0.0, 0.1854], ["C", 0.1667, 0.3333, 0.1854], ["C", 0.3333, 0.6667, 0.1854], ["C", 0.3333, 0.1667, 0.1854], ["C", 0.5, 0.5, 0.1854], ["C", 0.6667, 0.8333, 0.1854], ["C", 0.5, 1.0, 0.1854], ["C", 0.6667, 0.3333, 0.1854], ["C", 0.8333, 0.6667, 0.1854], ["C", 0.8333, 0.1667, 0.1854], ["Si", 1.0, 0.5, 0.2284], ["Si", 0.1667, 0.8333, 0.2284], ["Si", 0.0, 0.0, 0.2284], ["Si", 0.1667, 0.3333, 0.2284], ["Si", 0.3333, 0.6667, 0.2284], ["Si", 0.3333, 0.1667, 0.2284], ["Si", 0.5, 0.5, 0.2284], ["Si", 0.6667, 0.8333, 0.2284], ["Si", 0.5, 1.0, 0.2284], ["Si", 0.6667, 0.3333, 0.2284], ["Si", 0.8333, 0.6667, 0.2284], ["Si", 0.8333, 0.1667, 0.2284], ["C", 0.1667, 0.6667, 0.2427], ["C", 0.3333, 0.0, 0.2427], ["C", 0.1667, 0.1667, 0.2427], ["C", 0.3333, 0.5, 0.2427], ["C", 0.5, 0.8333, 0.2427], ["C", 0.5, 0.3333, 0.2427], ["C", 0.6667, 0.6667, 0.2427], ["C", 0.8333, 0.0, 0.2427], ["C", 0.6667, 0.1667, 0.2427], ["C", 0.8333, 0.5, 0.2427], ["C", 0.0, 0.8333, 0.2427], ["C", 0.0, 0.3333, 0.2427], ["H", 0.1667, 0.6667, 0.2669], ["H", 0.3333, 0.0, 0.2669], ["H", 0.1667, 0.1667, 0.2669], ["H", 0.3333, 0.5, 0.2669], ["H", 0.5, 0.8333, 0.2669], ["H", 0.5, 0.3333, 0.2669], ["H", 0.6667, 0.6667, 0.2669], ["H", 0.8333, 0.0, 0.2669], ["H", 0.6667, 0.1667, 0.2669], ["H", 0.8333, 0.5, 0.2669], ["H", 0.0, 0.8333, 0.2669], ["H", 0.0, 0.3333, 0.2669], ["Lu", 0.4157, 0.8838, 0.8208], ["Sc", 0.6023, 0.163, 0.6906], ["O", 0.3408, 0.6654, 0.9637], ["O", 0.1578, 0.8292, 0.6596], ["O", 0.3325, 0.9987, 0.9087], ["Lu", 0.4534, 0.9435, 0.7434], ["O", 0.961, 0.5199, 0.8445], ["O", 0.1633, 0.8345, 0.962], ["O", 0.0435, 0.8255, 0.9043], ["Lu", 0.9932, 0.6449, 0.6889], ["O", 0.6602, 0.3392, 0.9626], ["O", 0.061, 0.8797, 0.8353], ["O", 0.0903, 0.8168, 0.7218], ["Sc", 0.1432, 0.5467, 0.8713], ["Sc", 0.8936, 0.3168, 0.7468], ["O", 0.8366, 0.663, 0.6584], ["O", 0.9505, 0.0957, 0.8443], ["O", 0.7463, 0.6988, 0.8617], ["O", 0.239, 0.7587, 0.8527], ["O", 0.5248, 0.4414, 0.7871], ["O", 0.15, 0.6149, 0.9136], ["O", 0.3565, 0.7417, 0.722], ["O", 0.6586, 0.321, 0.6598], ["Lu", 0.6475, 0.4428, 0.747], ["O", 0.1524, 0.4206, 0.8339], ["O", 0.1688, 0.3548, 0.9602], ["O", 0.9956, 0.5089, 0.9645], ["O", 0.9962, 0.4928, 0.6568], ["Sc", 0.7434, 0.0254, 0.8049], ["Lu", 0.5849, 0.7652, 0.8746], ["Sc", 0.1887, 0.6039, 0.7495], ["Sc", 0.7907, 0.1147, 0.8705], ["O", 0.5066, 0.9959, 0.9617], ["Lu", 0.5184, 0.1744, 0.9303], ["O", 0.7906, 0.8689, 0.8], ["Sc", 0.4327, 0.2501, 0.8171], ["O", 0.4129, 0.073, 0.7134], ["O", 0.6591, 0.8296, 0.6603], ["Lu", 0.9063, 0.7947, 0.746], ["O", 0.5373, 0.5921, 0.9079], ["Lu", 0.7506, 0.3819, 0.8693], ["O", 0.8546, 0.6502, 0.7849], ["Lu", 0.3211, 0.4441, 0.8032], ["O", 0.2168, 0.1941, 0.7142], ["O", 0.2381, 0.2169, 0.7914], ["Lu", 0.0465, 0.6838, 0.81], ["O", 0.1759, 0.3446, 0.6586], ["Lu", 0.6866, 0.9724, 0.9361], ["O", 0.6181, 0.9396, 0.844], ["Lu", 0.6867, 0.6367, 0.8156], ["Sc", 0.137, 0.2602, 0.8696], ["O", 0.3803, 0.0533, 0.8344], ["O", 0.0316, 0.4855, 0.7167], ["O", 0.6065, 0.41, 0.8408], ["O", 0.5256, 0.4792, 0.7156], ["Lu", 0.9222, 0.3454, 0.9309], ["Sc", 0.9598, 0.3555, 0.8156], ["Sc", 0.3402, 0.5108, 0.9359], ["Sc", 0.1577, 0.0162, 0.9331], ["O", 0.3292, 0.6604, 0.6575], ["O", 0.0298, 0.0072, 0.7596], ["Lu", 0.3579, 0.3533, 0.6843], ["Sc", 0.0148, 0.3447, 0.6816], ["O", 0.8401, 0.6637, 0.9628], ["O", 0.3358, 0.1731, 0.6584], ["O", 0.8362, 0.1727, 0.6601], ["O", 0.5515, 0.3462, 0.9004], ["O", 0.3358, 0.1559, 0.9607], ["O", 0.7858, 0.9492, 0.8957], ["Sc", 0.4759, 0.4478, 0.8724], ["O", 0.9801, 0.3129, 0.8854], ["O", 0.4839, 0.4863, 0.9639], ["O", 0.9179, 0.198, 0.7827], ["O", 0.2221, 0.4436, 0.7606], ["O", 0.3197, 0.2957, 0.8456], ["O", 0.6664, 0.8147, 0.9643], ["Sc", 0.2322, 0.9411, 0.8682], ["O", 0.4995, 0.8392, 0.9082], ["Sc", 0.8216, 0.0027, 0.6913], ["O", 0.8317, 0.1678, 0.9625], ["Lu", 0.2026, 0.0044, 0.693], ["O", 0.8083, 0.5944, 0.7178], ["O", 0.4792, 0.6085, 0.8358], ["Sc", 0.9968, 0.6636, 0.9344], ["O", 0.2563, 0.7669, 0.7835], ["O", 0.7007, 0.281, 0.7336], ["O", 0.7679, 0.2281, 0.8361], ["O", 0.2741, 0.4475, 0.8912], ["Lu", 0.3262, 0.8135, 0.9324], ["Lu", 0.0333, 0.0263, 0.8066], ["O", 0.9505, 0.2001, 0.7176], ["Sc", 0.1252, 0.2148, 0.7496], ["O", 0.4973, 0.9939, 0.6581], ["Lu", 0.6594, 0.5225, 0.9346], ["O", 0.6266, 0.9941, 0.7094], ["O", 0.843, 0.4938, 0.9117], ["O", 0.7066, 0.1811, 0.9056], ["O", 0.9926, 0.0026, 0.6622], ["O", 0.566, 0.9921, 0.7845], ["O", 0.0086, 0.0016, 0.9614], ["Lu", 0.9311, 0.8932, 0.8747], ["O", 0.5176, 0.5203, 0.6565], ["Sc", 0.6818, 0.6417, 0.6885], ["Sc", 0.4717, 0.8175, 0.6821], ["O", 0.9926, 0.4877, 0.7796], ["O", 0.7733, 0.8262, 0.7143], ["O", 0.1386, 0.0932, 0.8911]]}, "definitions": "The barrier for holes is the channel's valence edge less the insulator's, and that for electrons is the insulator's conduction edge less the channel's. By our own rule, the glass's valence edge passes over one filled level for every 20 anions, which in oxides usually puts it 0.2 to 0.7 eV under the highest, and with nitrogen can put it further. Its conduction edge passes over up to as many empty levels that are spread over fewer than ten atoms.", "run_times": ["r²SCAN and HSE06 on the channel's crystal (8 atoms): 8 s on 16 vCPUs (Intel Xeon).", "melt, quench and vibrations of the glass with PET-MAD, 6 runs (105 atoms): 1,645 to 2,265 s each on 4 vCPUs (AMD EPYC).", "r²SCAN relaxation of the glass in the DFT code, 6 runs (105 atoms): 235 to 772 s each on 16 vCPUs (AMD EPYC, Intel Xeon).", "levels of the glass in the DFT code, once with HSE06 and twice with dielectric-dependent PBE0, 6 runs (105 atoms): 438 to 767 s each on 16 vCPUs (AMD EPYC, Intel Xeon).", "melt and quench of the insulator on the channel with PET-MAD, 10 runs (275 atoms): 1,118 to 1,828 s each on 16 vCPUs (AMD EPYC).", "r²SCAN relaxation of the stack in the DFT code, 10 runs (371 atoms): 284 to 699 s each on 16 vCPUs (AMD EPYC, Intel Xeon)."]}